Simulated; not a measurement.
{"formula": "NbO2", "space_group": "I4_1/a", "property": "the elastic constants, and the bulk, shear and Young's moduli", "method": {"name": "small strains, starting from the crystal as relaxed in r²SCAN+D4", "program": "our DFT code", "run_in": "r²SCAN+D4", "as_run": ["Our DFT code strained the relaxed crystal, in r²SCAN+D4."], "in_general": "The cell is strained slightly along each independent direction, its atoms are relaxed, and the elastic constants are read from the stresses, in the ground state's own method and magnetic order. The moduli are Hill's means for a dense polycrystal at 0 K. They say how a perfect crystal gives at first, and nothing of when it yields or breaks. Our DFT code, VASP or ABINIT gives the forces and stresses, and our own scripts fit the constants to them. Outside our DFT code they also relax the atoms, and they correct VASP's stress for its cutoff."}, "notes": ["Our DFT code strained the relaxed crystal, in r²SCAN+D4."], "values": {"bulk_modulus_in_GPa": 240, "shear_modulus_in_GPa": 92, "Young's_modulus_in_GPa": 244}, "structure": {"origin_choice": 2, "cell": {"a": 13.7, "c": 5.982}, "sites": [["Nb", "16f", 0.1139, 0.1243, 0.4738], ["Nb", "16f", 0.1251, 0.3844, 0.2207], ["O", "16f", 0.0127, 0.3741, -0.0106], ["O", "16f", 0.0261, 0.3758, 0.5034], ["O", "16f", 0.125, 0.0239, 0.7486], ["O", "16f", 0.1251, 0.0128, 0.2572]], "relaxed_in": "r²SCAN+D4", "starting_structure": "a measured one from the Crystallography Open Database"}, "notes_on_the_results": {"notes": ["Elastic constants in GPa (atoms relaxed under strains of about 1%, x along a and y in the plane of a and b): C₁₁ = 403, C₁₂ = 123, C₁₃ = 178, C₃₃ = 398, C₄₄ = 91.8, C₆₆ = 54.4, C₁₆ = −0.3.", "A polycrystal, by Hill's mean: bulk modulus 240 GPa, shear modulus 91.6 GPa, Young's modulus 244 GPa, Poisson's ratio 0.33.", "A scan of these strained cells with the program dftd4 found no sharp step in D4."]}, "run_times": {"this_calculation": ["Our DFT code, r²SCAN+D4 relaxation in a fixed cell for the elastic constants, 5 runs (48 atoms, 160 k-points): from 52 s (2 steps) to 12 min (7 steps) on 16 vCPUs, summing to 37 min.", "Our DFT code, r²SCAN+D4 single point for the elastic constants (48 atoms, 160 k-points): 19 s on 16 vCPUs (AMD EPYC).", "dftd4, D4 dispersion coefficients under strain (48 atoms): 2 s on 4 vCPUs (AMD EPYC).", "Together these used 10 vCPU-hours."]}}